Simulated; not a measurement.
{"formula": "Sc3GeN", "space_group": "Pm-3m", "property": "relaxed structure and formation energy", "method": {"name": "r²SCAN", "program": "dft", "known_error": "On compounds other than oxides and halides in our tests, it missed measured formation enthalpies by 0.06 eV per atom and volumes by 1.6% on average. Its competing phases and elements may have used one too. Put on one zero, their energies agreed within 0.13 meV per atom in nine of ten, but about one magnetic run in fifty ended in another state."}, "notes": ["A learned potential took the relaxation's first steps, and DFT finished it. No distortion of lower symmetry was looked for, except any that an order of spins or orbitals brings, so the crystal may be unstable against one.", "The hull is built from a list of measured and predicted phases of these elements, in the same method. Most of those were relaxed by a learned potential and then loosely by DFT, which in a few left the potential's cell as it was.", "In our tests the cohesive energies of 22 transition metals missed by 0.4 eV per atom on average, and a compound carries its elements' errors in proportion.", "The states at the Fermi level are averaged over about 0.1 eV.", "The formation energy is relative to hcp Sc (ferromagnetic in r²SCAN, unlike the real metal; the moments lower it by about 40 meV per atom), diamond Ge and N₂ molecules.", "Our list of phases has no other structure of this formula, so none was compared."], "values": {"formation_energy_eV_per_atom": -1.285, "energy_above_hull_meV_per_atom": 85, "cohesive_energy_eV_per_atom": 5.44, "band_gap_eV": 0.0, "states_at_fermi_level_per_eV_per_atom": 0.56, "unenhanced_sommerfeld_coefficient_mJ_per_K2_per_mol_of_atoms": 1.32, "density_g_per_cm3": 4.48, "volume_Å3_per_atom": 16.44, "magnetic_order": "none", "dimensions_of_bonding": 3, "is_polar": false, "nearest_neighbours_Å": {"Sc–N": 2.17, "Sc–Ge": 3.07}, "neighbours": {"Sc": "2 N at 2.17 Å (180° apart), 8 Sc at 3.07 Å and 4 Ge at 3.07 Å", "Ge": "12 Sc at 3.07 Å [cuboctahedron]", "N": "6 Sc at 2.17 Å [NSc₆ octahedron]"}, "lowest_mixture_of_other_formulas": [{"formula": "Sc5Ge3", "space_group": "P6_3/mcm", "share_of_atoms": 0.533, "formation_energy_eV_per_atom": -0.919, "structure_is_from": "the Materials Project"}, {"formula": "Sc6N5", "space_group": "C2/m", "share_of_atoms": 0.44, "formation_energy_eV_per_atom": -2.002, "structure_is_from": "Alexandria"}, {"formula": "Sc", "share_of_atoms": 0.027}], "energy_above_that_mixture_meV_per_atom": 85}, "structure": {"cell": {"a": 4.348}, "sites": [["Sc", "3c", 0, 0.5, 0.5], ["Ge", "1a", 0, 0, 0], ["N", "1b", 0.5, 0.5, 0.5]], "relaxed_in": "r²SCAN", "before_relaxation": {"source": "a calculated one from the Alexandria database", "space_group": "Pm-3m", "cell": {"a": 4.368}, "sites": [["Sc", "3c", 0, 0.5, 0.5], ["Ge", "1a", 0, 0, 0], ["N", "1b", 0.5, 0.5, 0.5]]}}, "notes_on_the_results": {"notes": ["No lower state came from starting with parallel or opposed spins."]}, "run_times": {"relaxation_and_ground_state": ["The learned potential PET-MAD, first guess at the structure, which DFT may not use (5 atoms): 13 s on 4 vCPUs (AMD EPYC).", "r²SCAN single point, 11 runs: from 4 s (5 atoms, 432 k-points, light settings) to 16 s (10 atoms, 6×6×6 k-mesh, spin-polarised, light settings) on 4 vCPUs (AMD EPYC), summing to 1.8 min.", "r²SCAN relaxation (5 atoms, 500 k-points, 4 steps): 11 s on 4 vCPUs (AMD EPYC).", "r²SCAN single point with band energies (5 atoms, 9×9×9 k-mesh, bands at 118 k-points): 11 s on 4 vCPUs (AMD EPYC).", "Together these used 9.7 vCPU-minutes."]}}